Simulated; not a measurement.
{"formula": "C6H14N4", "space_group": "C2/c", "property": "refractive index and optical absorption", "method": {"name": "r²SCAN+rVV10 by independent particles, moved to HSE06's gap, without excitons, local fields, phonons or spin–orbit coupling", "program": "dft", "known_error": "In our tests on three crystals of molecules or rare-gas atoms the refractive index was 6 to 9% too high, partly because their relaxed cells are denser than the measured ones."}, "notes": ["Local fields, which are strong in a molecule or a molecular ion, would lower the index most along its bonds, and can halve the birefringence.", "The onsets rest on HSE06's gap, which is too narrow in such crystals, and leave out excitons, which lower a real edge and so take back much of that error, or reverse it. In our two tests, that gap lay 0.3 and 0.4 eV above the measured edge of absorption.", "Coordinates of k are in the reciprocal axes of the conventional cell.", "The remaining notes are on the crystal's structure and ground state.", "In a crystal of molecules, the gap in r²SCAN+rVV10 was typically 35 to 45% narrower than by G₀W₀ in our tests."], "values": {"refractive_index_at_long_wavelengths": 1.69, "electronic_permittivity": 2.87, "refractive_index_at_589_nm": 1.74, "refractive_index_at_589_nm_by_polarisation": {"at 17° from a": 1.59, "along b": 1.63, "at 18° from c": 1.97}, "birefringence_at_long_wavelengths": 0.311, "birefringence_at_589_nm": 0.381, "abbe_number": 19, "onset_of_direct_absorption_at_1_per_μm_eV": 4.29, "onset_above_band_gap_eV": 0.07, "onset_of_direct_absorption_at_10_per_μm_eV": 4.3, "direct_absorption_at_589_nm_per_μm": 0, "efficiency_of_an_ideal_solar_cell_0.5_μm_thick_by_direct_absorption_percent": 0.0}, "structure": {"cell": {"a": 10.666, "b": 10.225, "c": 8.696, "beta": 124.83}, "sites": [["C", "8f", 0.1052, 0.1167, 0.4773], ["C", "8f", 0.1585, 0.4621, 0.2281], ["C", "8f", 0.1787, 0.1966, 0.7812], ["H", "8f", -0.004, 0.1615, 0.4309], ["H", "8f", 0.0846, 0.0176, 0.421], ["H", "8f", 0.059, 0.3974, 0.1667], ["H", "8f", 0.0726, 0.2526, 0.7017], ["H", "8f", 0.1573, 0.1731, 0.4198], ["H", "8f", 0.1453, 0.4809, 0.6134], ["H", "8f", 0.1615, 0.4724, 0.829], ["N", "8f", 0.2013, 0.1121, 0.6796], ["N", "8f", 0.2243, 0.293, 0.039]], "relaxed_in": "r²SCAN+rVV10", "starting_structure": "a measured one from the Crystallography Open Database"}, "ground_state": {"method": "r²SCAN+rVV10", "program": "dft", "energy_above_hull_meV_per_atom": 200, "magnetic_order": "none"}, "notes_on_the_results": {"notes": ["Every transition is moved up by 0.91 eV, which makes the least direct gap 4.29 eV, as in HSE06. The band gap in HSE06 is 4.22 eV, and without phonons nothing is absorbed between the two.", "The transition across r²SCAN+rVV10's least direct gap, at the zone-boundary point k = (0.5, 0.5, −0.5), is allowed: its Kane energy 2|p|²/m is 1.62 eV, as a mean over polarisations.", "Some polarisation reaches 1 per μm at 4.29 eV, and at 4.40 eV all of them do, a spread of 0.11 eV. The first polarisation lies at 6° from c and the last nearly perpendicular to the bc plane, 88° apart.", "Up to 11 eV, the mean ε₂, smoothed by 0.1 eV, has peaks of 7.2 at 4.5 eV and 1.3 at 8.0 eV.", "The remaining notes are on the crystal's structure and ground state.", "Its volume ends 7% smaller and its cell's b ends 6% shorter than in the measured structure from which it began. The calculation leaves out thermal and zero-point expansion."]}, "run_times": {"this_property": ["HSE06 single point with band energies (48 atoms, 18 k-points, bands at 6 k-points): 30 s on 16 vCPUs (AMD EPYC).", "r²SCAN+rVV10 single point with independent-particle optics (48 atoms, 45 k-points, 162 bands, k·p interpolation between the k-points): 22 s on 16 vCPUs (AMD EPYC).", "r²SCAN+rVV10 single point with independent-particle optics (48 atoms, 45 k-points, 1 k-point for the optics, 64 empty bands): 16 s on 16 vCPUs (AMD EPYC).", "Together these used 18 vCPU-minutes."]}}